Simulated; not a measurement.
{"kind": "a ferroelectric domain wall in a random alloy", "material": "Al₀.₆₂₅Sc₀.₃₇₅N", "phase": "wurtzite (P6₃mc), whose non-polar parent has flat hexagonal layers. That phase is assumed, and needn't be the stable one, nor switch in practice", "condition": "on its own relaxed lattice", "wall": "180° wall on (11-20), the armchair inversion boundary", "method": "Plane-wave PAW DFT at 0 K, with no applied field and no zero-point energy, in the DFT code, whose builds are named with the runs below. The main method is r²SCAN+rVV10, on whose forces the structures were relaxed. The periodic cell has 240 sites and two walls, and is 25 Å long. It holds one random arrangement (number 1), with the guests spread evenly over the planes, and its lattice is the single domain's, relaxed in the host's shape. The wall's energy is the mean of four walls, from two cells in which the domains have changed places, so that the alloy's local preference for either domain cancels. One wall was then put at four places, 1.6 Å apart, which climbing elastic bands join, with the wall held flat, so that all the rows of atoms in one plane reverse together. A wall that moves row by row meets lower barriers. The learned potential PET-MAD proposed starts and steps. It relaxed 6 shaken copies of each single domain, 11 of each place of the wall and several starting paths for each band, and DFT tried the lowest. A copy of a single domain in which a row had reversed wasn't counted, though in a rich alloy one can be lower. The values in r²SCAN, PBEsol, LDA and HSE06 are single points on the main method's structures, stretched as each one's lattice of the pure host is, which tend to agree better than separate relaxations would. In a rich alloy the pure host's stretch leaves the other methods under stress. The DFT code's energies are on a shifted 2×2×1 k-mesh, at a cutoff of 540 eV (510 in HSE06). Its search for lower electronic states was on for each of those points, which were closed shells, without spin.", "numerical_checks": "One arrangement in a small cell is only a sample. Along one series of AlScN the wall's energy strayed from a smooth trend by up to about 20%. Barriers hold only for the cell that is named, since in AlN eight lone defects' effects on one changed by 100% of their mean size, on average, in a cell of twice the area.", "series": ["The 180° wall on (11-20), the armchair inversion boundary, in AlN alloyed with Sc, in arrangement 1, changing the share of its Al that is replaced", "The 180° wall on (11-20), the armchair inversion boundary, in AlN with about 38% of its Al replaced, in arrangement 1, changing the guests"], "lab_check": "No measured barrier or binding energy was found, nor any directly measured wall energy, so those are unchecked. The main method met five of six marks on walls' structure and gap, which were set beforehand. At GaN's (10-10) wall one domain's Ga layers lie 7.5 pm along c from the other's N layers, against a measured 8 ± 1 (7% less), and the wall expands by 4.7 pm, against 0 ± 4, which is the miss (1.7% of the planes' spacing; Labat et al., doi:10.1021/acsnano.5b03857). That plane is lower than (11-20), as is seen. The gap there is unchanged within 0.4%, where luminescence suggests a fall of 0.55% (arXiv:1607.04036). That met its mark only barely, so small changes of a gap shouldn't be trusted. In GaN with 31% Sc, the steps between facing columns are 2% larger for the metals, and 15% smaller for N, than those imaged in a film that its authors modelled at that share (arXiv:2312.08645).", "wall_energy_mJ_per_m2": {"r²SCAN+rVV10": 198, "r²SCAN": 191, "PBEsol": 183, "LDA": 192, "HSE06": 188}, "mean_barrier_of_the_three_steps_in_both_directions_mJ_per_m2": {"r²SCAN+rVV10": 149, "r²SCAN": 150, "PBEsol": 132, "LDA": 138, "HSE06": 147}, "agreement": "The methods agree on the sign of the wall's energy, and span 8% of the largest value. The methods agree on the sign of the mean barrier to one step of the wall, and span 12% of the largest value.", "frame": "The wall lies in the xy plane, with the domain A above it and B below, and a step moves it upwards, so that B grows. From the non-polar parent, A's cations are shifted against its anions towards +x, and B's towards −x, and at a 90° wall both towards +z as well. A row is a line of atoms along x.", "steps": [{"band": 1, "cations_in_the_rows_that_reverse": {"Al": 5, "Sc": 3}, "barrier_upwards_and_downwards_eV": {"r²SCAN+rVV10": [1.058, 1.172], "r²SCAN": [1.072, 1.184], "PBEsol": [0.939, 1.032], "LDA": [0.957, 1.062], "HSE06": [1.057, 1.154]}}, {"band": 2, "cations_in_the_rows_that_reverse": {"Sc": 3, "Al": 5}, "barrier_upwards_and_downwards_eV": {"r²SCAN+rVV10": [1.023, 1.148], "r²SCAN": [1.032, 1.152], "PBEsol": [0.911, 1.034], "LDA": [0.951, 1.076], "HSE06": [0.991, 1.116]}}, {"band": 3, "cations_in_the_rows_that_reverse": {"Al": 5, "Sc": 3}, "barrier_upwards_and_downwards_eV": {"r²SCAN+rVV10": [0.9, 1.005], "r²SCAN": [0.917, 1.019], "PBEsol": [0.8, 0.886], "LDA": [0.817, 0.909], "HSE06": [0.9, 1.002]}}], "in_r²SCAN+rVV10": {"lattice_Å": {"a": 3.29, "c": 4.961}, "shift_between_the_domains_as_a_share_of_the_pure_host's": 0.844, "wall's_area_in_the_cell_Å2": 113.1, "pure_host's_wall_energy_mJ_per_m2": 299, "bonds_and_charges": {"about": "An ion's neighbours are the counter-ions within 1.27 times the mean of its three shortest bonds.", "in_a_single_domain": {"Al": {"ions_by_number_of_neighbours": {"4": 75}, "shortest_mean_longest_bond_Å": [1.849, 1.912, 2.04], "least_and_most_Bader_charge": [2.48, 2.5]}, "N": {"least_and_most_Bader_charge": [-2.5, -1.8]}, "Sc": {"ions_by_number_of_neighbours": {"4": 42, "5": 3}, "shortest_mean_longest_bond_Å": [2.009, 2.086, 2.621], "least_and_most_Bader_charge": [1.86, 1.9]}}, "within_2.9_Å_of_the_walls": {"Al": {"ions_by_number_of_neighbours": {"4": 40}, "shortest_mean_longest_bond_Å": [1.837, 1.909, 2.054], "least_and_most_Bader_charge": [2.48, 2.5]}, "N": {"least_and_most_Bader_charge": [-2.5, -1.97]}, "Sc": {"ions_by_number_of_neighbours": {"4": 20, "5": 4}, "shortest_mean_longest_bond_Å": [1.994, 2.1, 2.608], "least_and_most_Bader_charge": [1.87, 1.9]}}}}, "gap_on_the_k-mesh,_which_misses_Γ,_in_a_single_domain_and_with_the_walls_eV": {"r²SCAN+rVV10": [3.79, 3.54], "HSE06": [4.7, 4.45]}, "structure_in_r²SCAN+rVV10": {"about": "The atoms within 2.9 Å of the plane where the domains were joined, in Å.", "cell": [[9.922, 0.0, 0.0], [0.0, 11.397, 0.0], [-0.018, 2.695, 24.706]], "atoms": ["Al -0.223 4.694 -2.414", "Al 2.181 6.462 -2.444", "N 0.285 6.524 -2.456", "N 2.634 4.593 -2.474", "Sc -0.172 10.399 -2.513", "Al 2.226 0.989 -2.479", "N 0.335 1.067 -2.483", "N 2.708 10.554 -2.494", "Sc 4.744 4.692 -2.467", "Al 7.253 6.548 -2.373", "N 5.397 6.645 -2.254", "N 7.794 4.763 -2.362", "Sc 4.844 10.432 -2.495", "Al 7.229 0.912 -2.626", "N 5.353 0.965 -2.694", "N 7.587 10.418 -2.594", "Al -0.269 1.962 -0.910", "Al 2.197 3.685 -0.844", "N 0.278 3.762 -0.825", "N 2.747 1.875 -0.853", "Al -0.176 7.396 -0.824", "Sc 2.378 9.348 -0.838", "N 0.186 9.247 -0.854", "N 2.744 7.288 -0.869", "Sc 4.867 1.836 -0.917", "Al 7.258 3.777 -0.862", "N 5.351 3.766 -0.802", "N 7.698 1.948 -1.092", "Al 4.671 7.483 -0.770", "Sc 7.311 9.266 -0.874", "N 5.103 9.317 -0.692", "N 7.847 7.307 -0.797", "Sc 0.155 10.433 0.843", "Al 2.846 0.890 0.798", "N -0.184 1.120 0.809", "N 2.266 10.528 0.838", "Al 0.400 4.643 0.881", "Al 2.811 6.475 0.827", "N -0.076 6.463 0.871", "N 2.367 4.610 0.862", "Al 5.389 10.319 0.885", "Sc 7.644 1.024 0.807", "N 4.846 0.701 0.829", "N 7.363 10.406 0.811", "Sc 5.304 4.741 0.963", "Al 7.933 6.396 0.837", "N 4.712 6.691 0.904", "N 7.444 4.570 0.863", "Al 0.399 7.438 2.432", "Sc 2.852 9.465 2.473", "N -0.181 9.231 2.492", "N 2.268 7.483 2.312", "Al 0.407 1.898 2.446", "Al 2.821 3.673 2.487", "N -0.110 3.738 2.490", "N 2.374 1.809 2.423", "Al 5.369 7.476 2.435", "Sc 7.644 9.331 2.513", "N 5.072 9.415 2.553", "N 7.248 7.327 2.311", "Sc 5.206 1.791 2.570", "Al 7.896 3.684 2.485", "N 4.672 3.742 2.629", "N 7.271 1.897 2.644"]}, "run_times": ["r²SCAN+rVV10 relaxation of the unit cell, with starts or steps proposed by the learned potential PET-MAD, and its Berry phases (4 atoms): 26 s on 8 vCPUs (AMD EPYC).", "r²SCAN+rVV10 relaxations and elastic bands of a clean wall in the DFT code, with starts or steps proposed by the learned potential PET-MAD (60 atoms): 322 s on 8 vCPUs (AMD EPYC).", "r²SCAN+rVV10 single points, with a search for lower electronic states (60 atoms): 61 s on 8 vCPUs (AMD EPYC).", "r²SCAN+rVV10 relaxations of the alloy's two single domains, in the DFT code, with starts or steps proposed by the learned potential PET-MAD (240 atoms): 622 s on 16 vCPUs (AMD EPYC).", "r²SCAN+rVV10 relaxations of the alloy with the wall at one place, in the DFT code, with starts or steps proposed by the learned potential PET-MAD, 5 runs (240 atoms): 233 to 499 s each on 16 vCPUs (AMD EPYC).", "r²SCAN+rVV10 elastic bands of one step of the wall, in the DFT code, with starts or steps proposed by the learned potential PET-MAD, 3 runs (240 atoms): 1,856 to 2,918 s each on 16 vCPUs (AMD EPYC).", "r²SCAN+rVV10 single points, with a search for lower electronic states (240 atoms): 2,026 s on 16 vCPUs (AMD EPYC).", "r²SCAN relaxation of the unit cell, with starts or steps proposed by the learned potential PET-MAD, and its Berry phases (4 atoms): 22 s on 8 vCPUs (AMD EPYC).", "r²SCAN single points, with a search for lower electronic states (240 atoms): 2,240 s on 16 vCPUs (AMD EPYC).", "PBEsol relaxation of the unit cell, with starts or steps proposed by the learned potential PET-MAD, and its Berry phases (4 atoms): 20 s on 8 vCPUs (AMD EPYC).", "PBEsol single points, with a search for lower electronic states (240 atoms): 553 s on 16 vCPUs (AMD EPYC).", "LDA relaxation of the unit cell, with starts or steps proposed by the learned potential PET-MAD, and its Berry phases (4 atoms): 17 s on 8 vCPUs (AMD EPYC).", "LDA single points, with a search for lower electronic states (240 atoms): 535 s on 16 vCPUs (AMD EPYC).", "HSE06 relaxation of the unit cell, with starts or steps proposed by the learned potential PET-MAD (4 atoms): 19 s on 8 vCPUs (AMD EPYC).", "HSE06 single points, with a search for lower electronic states (240 atoms): 213 s on one H200."]}